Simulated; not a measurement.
{"formula": "HgS", "space_group": "F-43m", "property": "dilute substitutional solute", "of": {"solute": "Nb", "on_the_site_of": "Hg"}, "method": {"name": "r²SCAN+rVV10 supercell, relaxed in a fixed cell and corrected for its strain", "program": "dft", "known_error": "In pure non-magnetic metals, plain r²SCAN missed 22 measured heats of solution by 0.13 eV on average and up to 0.5, 32 changes of volume by 0.6 Å³ and up to 3.8, with transition metals' the worst, and 18 bindings with a vacancy by 0.07 eV and up to 0.2, and all three heats at saturation were 0.3 to 0.7 eV too high; no compound was checked."}, "notes": ["One atom of Nb took the place of one of Hg in a supercell of 54 atoms that repeats every 12.5 Å, and the atoms were relaxed in the fixed cell.", "The values leave out spin–orbit coupling.", "The remaining notes are on the crystal's structure and ground state.", "A real form can lie above another if it is made at high pressure or temperature. DFT can also misrank two forms, as r²SCAN puts rutile above anatase, and hcp Co above bcc."], "caution": "Some of these results are doubtful; see the notes after them.", "structure": {"cell": {"a": 5.895}, "sites": [["Hg", "4a", 0, 0, 0], ["S", "4c", 0.25, 0.25, 0.25]], "relaxed_in": "r²SCAN+rVV10", "starting_structure": "a measured one from the Crystallography Open Database"}, "values": {"heat_of_solution_from_its_element_eV": null, "heat_of_solution_at_saturation_eV": null, "change_of_volume_Å3_per_solute_atom": null, "strongest_binding_with_a_neighbouring_vacancy_that_is_not_rare_at_that_chemical_potential_eV": null}, "ground_state": {"method": "r²SCAN+rVV10", "program": "dft", "energy_above_hull_meV_per_atom": 42, "magnetic_order": "none"}, "notes_on_the_results": {"notes": ["With the Nb on Hg, a check fails. It seems to shift the Fermi level of so small a supercell, which can make its energy far too high. With a lone vacancy of Hg, a check fails. It seems to shift the Fermi level of so small a supercell, which can make its energy far too high. So the numbers below are only as calculated, and none counts as a value.", "Its heat of solution on Hg is −1.06 eV, counted from bcc Nb (space group Im-3m), so dissolving it gives off heat. That is for the growth of the host that favours the solute most, with a chemical potential, counted from the element at 0 K, of −0.40 eV for Hg, in equilibrium with elemental S. At saturation the heat on Hg is 2.32 eV, with chemical potentials, counted from the elements at 0 K, of −3.03 eV for Nb and −0.05 eV for Hg, in equilibrium with solid HgNbS₂ (structure by analogy). That heat depends on how stable solid HgNbS₂ really is, for which only a predicted structure was used. The higher the heat at saturation, the less dissolves there. The other elements' sites weren't calculated, and may be cheaper.", "Relaxing moves the nearest atoms: 4 S by 0.15 Å inwards. The Nb stays on the site, and as nearest neighbours has 4 S at 2.40 Å. By the cell's stress and the host's bulk modulus, each atom of Nb would swell the crystal by 3.5 Å³, or 14% of a mean atom's volume. The Nb has a moment of 0.98 μB. A real solute's may fluctuate or be screened, which this calculation can't show, and its size and heat depend on it. The cell has a net moment of 2.02 μB, along the solute's.", "Its binding energy with a vacancy of S at 2.55 Å is −0.18 eV, so they repel. There the Nb, which is on Hg, moves 0.24 Å towards the empty site. With other neighbours it is 2.48 eV for Hg at 4.17 Å. Each is counted from the solute and the vacancy in cells of their own, with every cell corrected for its strain. A lone vacancy takes 1.51 eV on S and 1.91 eV on Hg, in the growth for which the heat of solution is given. A kind that takes over 0.3 eV more than the cheapest is rare, and its binding doesn't count. The binding of −0.18 eV is counted from cells with net moments of 0.0 μB for the pair, 0.0 for the lone vacancy and 2.0 for the lone Nb, which the real crystal may lack.", "A vacancy of Hg at 4.17 Å gains 2.48 eV beside the Nb, and alone takes only 1.91 eV in the growth for which the heat of solution is given. So by these energies, which have failed a check, the Nb would make its own vacancy, and dissolve more cheaply than the heat of solution says, which is for the lone atom.", "With a vacancy of Hg at 4.17 Å, a check fails. It seems to shift the Fermi level of so small a supercell, which can make its energy far too high. That bears only on the figures for a pair that doesn't count.", "No site between the atoms was calculated. Each cell was relaxed again after the Nb, or a lone vacancy's neighbour, had been pushed 0.3 Å off its place, so that no symmetry could hold it. That lowered the cell's energy by 0.11 eV for the pair with a vacancy of Hg at 4.17 Å, 0.21 eV for the pair with a vacancy of S at 2.55 Å and 0.38 eV for the lone vacancy of S, and the results above are for those forms. A lower form may still have been missed. Zero-point motion and the entropy of vibrations are left out.", "Only the neutral solute was calculated. The host's bands only touch or overlap slightly, so the real crystal may have a gap, and a charged solute may then cost less.", "The remaining notes are on the crystal's structure and ground state.", "The crystal lies 42 meV per atom above another structure of this formula, a measured one (COD 9012082) in space group P3_221.", "The ground state's bands, in r²SCAN+rVV10, touch or overlap only slightly, and that functional can close a real gap."]}, "run_times": {"this_property": ["Choice of a supercell: 2 s on 16 vCPUs (AMD EPYC).", "r²SCAN+rVV10 single point (2 atoms, 15×15×15 k-mesh): 8 s on 4 vCPUs (AMD EPYC).", "r²SCAN+rVV10 single point, 2 runs (2 atoms, 15×15×15 k-mesh): 6 s each on 4 vCPUs (AMD EPYC).", "r²SCAN+rVV10 single point, 13 runs: from 25 s (54 atoms, 16 k-points, spin-polarised) to 3.9 min (53 atoms, 5×5×5 k-mesh) on 16 vCPUs (AMD EPYC), summing to 23 min.", "r²SCAN+rVV10 relaxation in a fixed cell, 18 runs (16 k-points): from 14 s (53 atoms, 5 steps) to 2.9 min (54 atoms, spin-polarised, 6 steps) on 16 vCPUs (AMD EPYC), summing to 21 min.", "r²SCAN+rVV10 relaxation in a fixed cell (53 atoms, 16 k-points, 7 steps): 38 s on 16 vCPUs (AMD EPYC).", "Together these used 12 vCPU-hours.", "Its runs, timed or not, include those on the perfect crystal, but not any shared ones behind its elements' energies and its competing phases."]}}